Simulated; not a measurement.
{"title": "H* + H* → H₂(g), at neighbouring atoms of two dimers in one row (Ge–H and Ge–H) on H-covered Ge(001)-2×1, with one As atom as the first atom's partner in its dimer", "sort": "recombinative desorption", "process": "epitaxy on Ge from the vapour, or its doping, pretreatment or contamination", "equation": "H* + H* → H₂(g)", "surface": "H-covered Ge(001)-2×1, with one As atom as the first atom's partner in its dimer: rows of dimers, eight to a cell. Each dangling bond bears H, except on As. The site is neighbouring atoms of two dimers in one row (Ge and Ge), which each bear H. In the equation, * marks a group on the surface.", "series": [{"series": "recombinative desorption, as the crystal changes (reaction: H* + H* → H₂(g); face: (001)-2×1; cover of the other sites: H; site: neighbouring atoms of two dimers in one row; a guest atom: with one As atom as the first atom's partner in its dimer)", "what_changes": "the crystal", "here": "Ge, at neighbouring atoms of two dimers in one row (Ge–H and Ge–H)"}, {"series": "recombinative desorption, as a guest atom changes (reaction: H* + H* → H₂(g); crystal: Ge; face: (001)-2×1; cover of the other sites: H; at neighbouring atoms of two dimers in one row (Ge–H and Ge–H))", "what_changes": "a guest atom", "here": "with one As atom as the first atom's partner in its dimer"}, {"series": "recombinative desorption, as the cover of the other sites changes (reaction: H* + H* → H₂(g); crystal: Ge; face: (001)-2×1; a guest atom: with one As atom as the first atom's partner in its dimer; at neighbouring atoms of two dimers in one row (Ge–H and Ge–H))", "what_changes": "the cover of the other sites", "here": "H"}, {"series": "recombinative desorption, as the reaction changes (crystal: Ge; face: (001)-2×1; cover of the other sites: H; site: neighbouring atoms of two dimers in one row; a guest atom: with one As atom as the first atom's partner in its dimer)", "what_changes": "the reaction", "here": "H* + H* → H₂(g), at neighbouring atoms of two dimers in one row (Ge–H and Ge–H)"}], "method": {"slab": "The slab has 7 atomic layers, and was built at the bulk's r²SCAN+rVV10 lattice constants. Its lowest two layers are held, as is the underside's ending of H. The top's reconstruction and cover were chosen, and weren't tested against others. For this record DFT relaxed all but the 64 held atoms of the slab's 159 (Ge₁₁₁AsH₄₇), in a periodic cell of 16.00 by 16.00 Å at 90° (2.56 nm²) that is 22.5 Å high.", "dft": "Plane-wave PAW DFT in our DFT code, with a cutoff of 510 eV (around which the plane waves fade out), the single k-point (0.25, 0.25), Gaussian smearing of 0.02 eV and a dipole correction. Each gas is one molecule in a box, at the same cutoff. Structures were converged on r²SCAN+rVV10's own forces, to 0.03 eV/Å unless a doubt says otherwise, by our optimiser, in which a learned potential only chooses the next point. Each energy is then a single point with a search for lower electronic states, magnetic ones included. The values in HSE06-D3(BJ), rev-vdW-DF2 and RPBE are such single points on r²SCAN+rVV10's structures, and not those methods' own minima or saddles. RPBE has no dispersion term, so can put a state that dispersion binds, as it does a large adsorbed molecule, far too high.", "search": "Paths were searched with the potential PET-MAD (PET-MAD-S 1.6, learned from r²SCAN without spin), with D3(BJ) added. From 1 choice of reacting atoms it relaxed 95 poses with the bonds half made, tried to climb from 1 of them to saddles, and drove the bonds from 10 other starts, and found 11 paths, repeats included. One of the lowest paths was then tried in DFT. Each saddle has a negative curvature in DFT, and was followed down on both sides. A lower path, or another reaction altogether, may exist.", "zero_point_terms": "They are harmonic, from the vibrations of 10 atoms at and around the reacting bonds, with all the others held. Each is for r²SCAN+rVV10's own states, and needn't suit a method whose value is between others."}, "known_errors": ["This sort of step missed our check against measurements. Against 6 measured barriers to the desorption of H₂ from Si, Ge and diamond, and of HCl and HBr from Ge, with zero-point terms added and the lowest of our mechanisms for each, r²SCAN+rVV10 was off by 0.33 eV on average (15% of their mean size), and too high in 4. On the same structures the error was 0.34 eV (15%) in HSE06-D3(BJ), 0.43 eV (19%) in rev-vdW-DF2, 0.49 eV (21%) in RPBE. Of 8 differences over 0.3 eV between those cases, r²SCAN+rVV10 had the right sign in 8, and was off by 0.63 eV (39%) on average. Most of the references rest on desorption peaks with an assumed prefactor, and are uncertain by about 15%. The largest misses, on diamond, are each for one mechanism. ", "In 94 random steps of this kind, a second search with two to four times the tries found a path more than 0.1 eV lower, or one with no barrier, in 6, where barriers averaged 1.0 eV. Six slower ones hadn't ended, and neither search can find a mechanism that wasn't among its routes.", "On our structures, mostly of non-metals, VASP's single points repeated 133 of r²SCAN+rVV10's barriers to 0.008 eV on average (1% of their mean size), and 159 reaction energies to 0.012 eV (1%). A finer k-mesh moved such values by under 0.01 eV on average (under 1%), and by 0.17 eV at most.", "Energies are electronic ones, extrapolated to no smearing, with no zero-point, thermal or entropy terms and no spin–orbit coupling. They hold for this slab and coverage, and the slab's size wasn't varied for this case."], "reacting_bonds": {"site_and_mechanism": "the two groups join and leave", "bonds_to_form": ["H158–H159"], "bonds_to_break": ["Ge11–H158", "Ge15–H159"]}, "outcome": "One saddle was found on the path.", "values": [{"quantity": "barrier", "definition": "The energy of the saddle less that of the surface before the step.", "eV": {"r²SCAN+rVV10": 1.64, "HSE06-D3(BJ)": 1.71, "rev-vdW-DF2": 1.32, "RPBE": 1.39}, "agreement": "The slab's 3 methods with dispersion span 0.39 eV, or 24% of r²SCAN+rVV10's value.", "zero_point_term_to_add_eV": {"r²SCAN+rVV10": -0.07}}, {"quantity": "reverse barrier", "definition": "The energy of the saddle less that of the path's end.", "eV": {"r²SCAN+rVV10": 0.16, "HSE06-D3(BJ)": 0.25, "rev-vdW-DF2": 0.3, "RPBE": 0.38}, "agreement": "The slab's 3 methods with dispersion span 0.14 eV, or 87% of r²SCAN+rVV10's value.", "zero_point_term_to_add_eV": {"r²SCAN+rVV10": 0.01}}, {"quantity": "reaction energy", "definition": "The energy of the products apart less that of the surface before the step. It's negative where the step releases energy. The surface after is the lowest of 3 relaxed forms.", "eV": {"r²SCAN+rVV10": 1.55, "HSE06-D3(BJ)": 1.56, "rev-vdW-DF2": 1.08, "RPBE": 0.97}, "agreement": "The slab's 3 methods with dispersion agree on the sign, and span 0.48 eV, or 31% of r²SCAN+rVV10's value. RPBE, without dispersion, has the same sign as r²SCAN+rVV10.", "zero_point_term_to_add_eV": {"r²SCAN+rVV10": -0.14}}, {"quantity": "reaction energy before anything leaves", "definition": "The energy of the path's end less that of the surface before the step.", "eV": {"r²SCAN+rVV10": 1.48, "HSE06-D3(BJ)": 1.46, "rev-vdW-DF2": 1.02, "RPBE": 1.01}, "agreement": "The slab's 3 methods with dispersion agree on the sign, and span 0.46 eV, or 31% of r²SCAN+rVV10's value. RPBE, without dispersion, has the same sign as r²SCAN+rVV10.", "zero_point_term_to_add_eV": {"r²SCAN+rVV10": -0.08}}, {"quantity": "desorption energy of what leaves", "definition": "The energy of the products apart less that of the path's end. It includes the surface's relaxation afterwards, and no barrier to it was searched for.", "eV": {"r²SCAN+rVV10": 0.07, "HSE06-D3(BJ)": 0.1, "rev-vdW-DF2": 0.05, "RPBE": -0.03}, "agreement": "The slab's 3 methods with dispersion agree on the sign, and span 0.05 eV.", "zero_point_term_to_add_eV": {"r²SCAN+rVV10": -0.05}}], "rate_constants": {"about": "log₁₀ of rates in s⁻¹ over one saddle at one site, by harmonic transition-state theory. Each takes its method's energies, and r²SCAN+rVV10's quantum vibrations of the atoms that the zero-point terms cover, with those under 50 cm⁻¹ raised to that. The spread is that of the methods with dispersion. It isn't the whole error, since tunnelling, other paths, anharmonic motion and the other atoms' entropy are left out. None is given where a barrier is too low for the theory, or from a molecule that the method binds by under 3kT. They haven't been checked against measurements, and aren't rates of growth or etching.", "tables": [{"of": "From the surface before the step over the saddle.", "rates": [{"celsius": 300, "log10_per_second": {"r²SCAN+rVV10": -0.8, "HSE06-D3(BJ)": -1.4, "rev-vdW-DF2": 2.0, "RPBE": 1.4}, "spread_in_decades": 3.4}, {"celsius": 400, "log10_per_second": {"r²SCAN+rVV10": 1.3, "HSE06-D3(BJ)": 0.8, "rev-vdW-DF2": 3.7, "RPBE": 3.2}, "spread_in_decades": 2.9}, {"celsius": 500, "log10_per_second": {"r²SCAN+rVV10": 2.8, "HSE06-D3(BJ)": 2.4, "rev-vdW-DF2": 4.9, "RPBE": 4.5}, "spread_in_decades": 2.5}]}]}, "states": {"about": "All of these are r²SCAN+rVV10's, unless a key names another method. An atom's number is its place in the cell, and a bonded neighbour is any atom within about 1.3 times the sum of the covalent radii, which at a saddle can be a mere contact. Energies count from the surface before the step, with any arriving gas far away. An imaginary wavenumber is from DFT's curvature along a direction that the optimiser's model gave, so its size is a lower limit. Stiff vibrations are the harmonic ones above 1300 cm⁻¹, of the atoms around the reacting bonds alone. Bader's charges are left out where their basins were doubtful, and on a slab with covalent bonds between like atoms, where their signs can mislead. Löwdin's are on another scale, and are too positive by the electrons that their orbitals miss, as their mean shows. A slab's gap and edges are those of the whole thin slab at its k-points, surface states and underside included, so they aren't the material's own. Those points omit Γ, so they can overstate even the slab's gap, and serve only to compare states. Where a molecule has no bound empty level, its LUMO is a state of its box. The dipole is the whole cell's, and is positive where its positive end is on top.", "in_order": [{"state": "the surface before the step", "is": "a minimum", "energy_eV": 0.0, "lengths_Å": {"H158–H159": 3.99, "Ge11–H158": 1.54, "Ge15–H159": 1.54}, "stiff_vibrations_per_cm": [2043, 2050, 2056], "bonded_neighbours_Å": {"Ge11": "H158 1.54, Ge23 2.45, Ge27 2.45, As12 2.52", "Ge15": "H159 1.54, Ge27 2.45, Ge31 2.45, Ge16 2.49", "H158": "Ge11 1.54", "H159": "Ge15 1.54"}, "loewdin_charges_e": {"Ge11": 0.14, "Ge15": 0.1, "H158": -0.02, "H159": -0.02, "mean of all atoms": 0.03}, "gap_eV": {"r²SCAN+rVV10": 1.76, "HSE06-D3(BJ)": 2.15}, "band_edges_from_the_vacuum_eV": {"r²SCAN+rVV10": {"highest_filled": -5.16, "lowest_empty": -3.4}, "HSE06-D3(BJ)": {"highest_filled": -5.33, "lowest_empty": -3.18}}, "dipole_e_Å": 0.13}, {"state": "the path's start", "is": "a minimum", "energy_eV": 0.0, "lengths_Å": {"H158–H159": 3.98, "Ge11–H158": 1.54, "Ge15–H159": 1.54}}, {"state": "the saddle", "is": "a saddle", "energy_eV": 1.64, "lengths_Å": {"H158–H159": 0.91, "Ge11–H158": 1.97, "Ge15–H159": 1.98}, "angles_deg": {"Ge11–H158–H159": 134, "Ge15–H159–H158": 135}, "imaginary_wavenumber_per_cm": 88, "stiff_vibrations_per_cm": [1844, 2047], "bonded_neighbours_Å": {"Ge11": "Ge27 2.44, Ge23 2.52, As12 2.54", "Ge15": "Ge27 2.43, Ge16 2.52, Ge31 2.52", "H158": "H159 0.91", "H159": "H158 0.91"}, "loewdin_charges_e": {"Ge11": 0.1, "Ge15": 0.01, "H158": 0.01, "H159": 0.02, "mean of all atoms": 0.03}, "gap_eV": {"r²SCAN+rVV10": 1.25, "HSE06-D3(BJ)": 1.58}, "dipole_e_Å": 0.09}, {"state": "the path's end", "is": "a minimum", "energy_eV": 1.48, "lengths_Å": {"H158–H159": 0.75, "Ge11–H158": 3.11, "Ge15–H159": 3.04}, "stiff_vibrations_per_cm": [2026, 4327], "bonded_neighbours_Å": {"Ge11": "Ge27 2.43, Ge23 2.45, As12 2.48", "Ge15": "Ge27 2.50, Ge31 2.53, Ge16 2.57", "H158": "H159 0.75", "H159": "H158 0.75"}, "loewdin_charges_e": {"Ge11": 0.24, "Ge15": -0.11, "H158": 0.03, "H159": 0.04, "mean of all atoms": 0.03}, "gap_eV": {"r²SCAN+rVV10": 1.02, "HSE06-D3(BJ)": 1.37}, "dipole_e_Å": 0.07}, {"state": "the surface after the step", "is": "a minimum", "stiff_vibrations_per_cm": [2026], "bonded_neighbours_Å": {"Ge11": "Ge27 2.43, Ge23 2.44, As12 2.47", "Ge15": "Ge27 2.51, Ge31 2.53, Ge16 2.58"}, "loewdin_charges_e": {"Ge11": 0.24, "Ge15": -0.1, "mean of all atoms": 0.03}, "gap_eV": {"r²SCAN+rVV10": 0.96, "HSE06-D3(BJ)": 1.31}, "band_edges_from_the_vacuum_eV": {"r²SCAN+rVV10": {"highest_filled": -5.1, "lowest_empty": -4.14}, "HSE06-D3(BJ)": {"highest_filled": -5.24, "lowest_empty": -3.93}}, "dipole_e_Å": 0.06}, {"state": "the leaving gas", "is": "a molecule of H₂", "lengths_Å": {"H158–H159": 0.74}, "stiff_vibrations_per_cm": [4429], "bonded_neighbours_Å": {"H158": "H159 0.74", "H159": "H158 0.74"}, "loewdin_charges_e": {"H158": 0.04, "H159": 0.04, "mean of all atoms": 0.04}, "homo_lumo_gap_eV": {"r²SCAN+rVV10": 10.91, "HSE06-D3(BJ)": 11.49}}]}, "structures": {"about": "Positions in Å of the reacting groups and the atoms that hold them, with the vacuum along +z. The slab is periodic in its plane, so two bonded atoms may be printed a cell apart. The minima and saddles are r²SCAN+rVV10's.", "the path's start": "Ge11 8.85 8.00 15.29; As12 11.36 8.00 15.54; Ge15 8.76 11.99 15.33; Ge16 11.26 11.96 15.32; Ge23 8.13 6.00 14.07; Ge27 8.13 10.00 14.06; Ge31 8.12 14.00 14.08; H158 8.36 8.01 16.75; H159 8.22 11.98 16.77", "the saddle": "Ge11 8.86 8.17 15.27; As12 11.39 8.03 15.52; Ge15 8.74 11.84 15.39; Ge16 11.26 11.92 15.31; Ge23 8.11 6.04 14.16; Ge27 8.16 10.04 13.86; Ge31 8.10 13.95 14.18; H158 8.55 9.49 16.71; H159 8.51 10.40 16.73", "the path's end": "Ge11 8.94 8.10 14.86; As12 11.34 8.01 15.48; Ge15 8.63 12.04 15.79; Ge16 11.17 11.98 15.39; Ge23 8.11 5.95 14.04; Ge27 8.11 10.26 14.11; Ge31 8.15 13.90 14.14; H158 8.47 8.92 17.82; H159 8.36 9.63 17.62"}, "run_times": ["relaxations with the learned potential PET-MAD and D3(BJ) (159 atoms): 38 s on 8 vCPUs (AMD EPYC).", "search for the step's paths with the learned potential PET-MAD and D3(BJ) (159 atoms): 905 s on 16 vCPUs (AMD EPYC).", "r²SCAN+rVV10 relaxation in our DFT code, with the learned potential PET-MAD choosing the steps, 7 runs (157 to 159 atoms): 119 to 836 s each on 16 vCPUs (AMD EPYC, Intel Xeon).", "r²SCAN+rVV10 single point in our DFT code, with a search for lower electronic states, 9 runs (157 to 159 atoms): 263 to 1,025 s each on 16 vCPUs (AMD EPYC, Intel Xeon).", "r²SCAN+rVV10 search for saddles and their ends in our DFT code, with the learned potential PET-MAD choosing the steps (159 atoms): 2,856 s on 16 vCPUs (AMD EPYC).", "r²SCAN+rVV10 relaxation of a molecule in our DFT code, with the learned potential PET-MAD choosing the steps (2 atoms): 26 s on 8 vCPUs (AMD EPYC).", "r²SCAN+rVV10 single point of a molecule in our DFT code, with a search for lower electronic states (2 atoms): 36 s on 8 vCPUs (Intel Xeon).", "rev-vdW-DF2 single point of a molecule in our DFT code, with a search for lower electronic states (2 atoms): 14 s on 8 vCPUs (AMD EPYC).", "RPBE single point of a molecule in our DFT code, with a search for lower electronic states (2 atoms): 8 s on 8 vCPUs (AMD EPYC).", "HSE06-D3(BJ) single point of a molecule in our DFT code, with a search for lower electronic states (2 atoms): 14 s on 8 vCPUs (AMD EPYC).", "rev-vdW-DF2 single point in our DFT code, with a search for lower electronic states (159 atoms): 200 s on 16 vCPUs (AMD EPYC).", "RPBE single point in our DFT code, with a search for lower electronic states (159 atoms): 116 s on 16 vCPUs (AMD EPYC).", "HSE06-D3(BJ) single point in our DFT code, with a search for lower electronic states (159 atoms): 38 s on one H200.", "rev-vdW-DF2 single points on 3 structures in our DFT code, with a search for lower electronic states (159 atoms): 638 s on 16 vCPUs (AMD EPYC).", "RPBE single points on 3 structures in our DFT code, with a search for lower electronic states (159 atoms): 631 s on 16 vCPUs (AMD EPYC).", "HSE06-D3(BJ) single points on 3 structures in our DFT code, with a search for lower electronic states (159 atoms): 110 s on one H200.", "r²SCAN+rVV10 force constants by finite differences in our DFT code, 4 runs (157 to 159 atoms): 1,540 to 2,076 s each on 16 vCPUs (AMD EPYC, Intel Xeon).", "r²SCAN+rVV10 force constants by finite differences in our DFT code (2 atoms): 30 s on 8 vCPUs (AMD EPYC)."]}